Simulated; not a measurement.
{"series": "added X (17.8 per nm², or 2 for each (1×1) cell of the unreconstructed face), on bare Al(110)", "what_changes": "the halogen X", "about": "These values are gathered from the members' own records, and the series may have further members that aren't given here. A pair of members is compared in the methods that have both. The methods disagree on it if two put it in opposite orders, each by more than any stated margin, and it's otherwise too close to tell if one is within that margin. Signs are counted likewise. A percentage is null where the mean size is within the margin. Agreement between methods doesn't show that they're right.", "quantities": [{"quantity": "the mean energy of 1/2 X₂(g) → X(surface), in eV", "methods_and_checks": ["r²SCAN+rVV10, on the lowest structures that a search on learned potentials and DFT's relaxations found. A mean or a change counts from the starting surface. RPBE and rev-vdW-DF2 are single points on the r²SCAN+rVV10 structures and lattice, and of those only rev-vdW-DF2 has dispersion. The cell keeps the untreated lattice, so a modified layer can be strained. Energies have no zero-point, thermal or spin–orbit terms, and none is a barrier. Against measurements, r²SCAN+rVV10 overbound atoms on metals by a mean 12% of their bonds (28% for halogens), where RPBE erred by 5%, and its shifts of levels were off by 38%. Both missed our marks."], "members": [{"member": "F", "note": "Back bonds broken in the cell: 36. Added atoms that lie beneath a neighbour: 4. Atoms other than H, N, O, S and halogens that lie over 1.2 Å from the starting places that they best match: 8 Al (up to 3.1 Å; 5 lifted by over 1.5 Å, and at most 2.3). With so many moved, another matching of the atoms could give far fewer broken and new bonds. New bonds among the surface's own atoms: 2 Al–Al.", "r²SCAN+rVV10": -4.86, "RPBE": -4.23, "rev-vdW-DF2": -4.61}, {"member": "Cl", "note": "Back bonds broken in the cell: 26. Added atoms that lie beneath a neighbour: 7. Atoms other than H, N, O, S and halogens that lie over 1.2 Å from the starting places that they best match: 4 Al (up to 6.5 Å; 4 lifted by over 1.5 Å, and at most 6.1).", "r²SCAN+rVV10": -2.38, "RPBE": -1.95, "rev-vdW-DF2": -2.23}, {"member": "Br", "note": "Back bonds broken in the cell: 26. Added atoms that lie beneath a neighbour: 5. Atoms other than H, N, O, S and halogens that lie over 1.2 Å from the starting places that they best match: 4 Al (up to 6.8 Å; 4 lifted by over 1.5 Å, and at most 6.6). Its own record lists a doubt.", "r²SCAN+rVV10": -1.96, "RPBE": -1.51, "rev-vdW-DF2": -1.82}], "agreement": {"margin": 0.03, "all methods": {"on_each_member's_sign": {"agree": 3, "disagree": 0}, "on_each_pair's_order": {"agree": 3, "disagree": 0}}, "RPBE against r²SCAN+rVV10": {"on_each_member's_sign": {"agree": 3, "disagree": 0}, "on_each_pair's_order": {"agree": 3, "disagree": 0}, "mean_difference": 0.503, "mean_absolute_difference_as_percent_of_the_mean_size": 16.4, "mean_absolute_difference_in_changes_between_members_as_percent_of_their_mean_size": 6.9}, "rev-vdW-DF2 against r²SCAN+rVV10": {"on_each_member's_sign": {"agree": 3, "disagree": 0}, "on_each_pair's_order": {"agree": 3, "disagree": 0}, "mean_difference": 0.18, "mean_absolute_difference_as_percent_of_the_mean_size": 5.9, "mean_absolute_difference_in_changes_between_members_as_percent_of_their_mean_size": 3.8}}}, {"quantity": "the change of the work function, in eV", "methods_and_checks": ["r²SCAN+rVV10, on the lowest structures that a search on learned potentials and DFT's relaxations found. A mean or a change counts from the starting surface. RPBE and rev-vdW-DF2 are single points on the r²SCAN+rVV10 structures and lattice, and of those only rev-vdW-DF2 has dispersion. The cell keeps the untreated lattice, so a modified layer can be strained. Energies have no zero-point, thermal or spin–orbit terms, and none is a barrier. Against measurements, r²SCAN+rVV10 overbound atoms on metals by a mean 12% of their bonds (28% for halogens), where RPBE erred by 5%, and its shifts of levels were off by 38%. Both missed our marks. A rebuilt layer's shift of levels depends on the structure that its search ended in, which all the methods share. In 76 such layers a second search moved it by a mean 22% (0.24 eV) in r²SCAN+rVV10, and by up to 2 eV, with a change of sign. It moved 78 plain overlayers' shifts by a mean 4%, and seven of those by 0.05 to 0.5 eV."], "members": [{"member": "F", "r²SCAN+rVV10": -0.27, "RPBE": -0.25, "rev-vdW-DF2": -0.21}, {"member": "Cl", "r²SCAN+rVV10": 1.47, "RPBE": 1.47, "rev-vdW-DF2": 1.46}, {"member": "Br", "note": "Its own record lists a doubt.", "r²SCAN+rVV10": 1.36, "RPBE": 1.33, "rev-vdW-DF2": 1.32}], "agreement": {"margin": 0.03, "all methods": {"on_each_member's_sign": {"agree": 3, "disagree": 0}, "on_each_pair's_order": {"agree": 3, "disagree": 0}}, "RPBE against r²SCAN+rVV10": {"on_each_member's_sign": {"agree": 3, "disagree": 0}, "on_each_pair's_order": {"agree": 3, "disagree": 0}, "mean_difference": -0.00333, "mean_absolute_difference_as_percent_of_the_mean_size": 1.6, "mean_absolute_difference_in_changes_between_members_as_percent_of_their_mean_size": 2.9}, "rev-vdW-DF2 against r²SCAN+rVV10": {"on_each_member's_sign": {"agree": 3, "disagree": 0}, "on_each_pair's_order": {"agree": 3, "disagree": 0}, "mean_difference": 0.00333, "mean_absolute_difference_as_percent_of_the_mean_size": 3.5, "mean_absolute_difference_in_changes_between_members_as_percent_of_their_mean_size": 5.7}}}, {"quantity": "the energy to take off AlX(g), in eV", "methods_and_checks": ["r²SCAN+rVV10. Each value is one local removal from the lowest structure that a search found, with ligands from within 5 Å. What stays behind was only relaxed, so a value is an upper bound, and can jump by several eV between members with the atom that was within reach and how well its hole heals. All the methods share those structures, so their agreement doesn't make such a jump a trend in etching. None has been checked against a measurement. RPBE and rev-vdW-DF2 are single points on the r²SCAN+rVV10 structures and lattice, and of those only rev-vdW-DF2 has dispersion. The cell keeps the untreated lattice, so a modified layer can be strained. Energies have no zero-point, thermal or spin–orbit terms, and none is a barrier."], "members": [{"member": "F", "note": "Bonds cut: 3 Al–Al and 2 Al–F. It had 1 of its 1 ligand already.", "r²SCAN+rVV10": 4.12, "RPBE": 2.53, "rev-vdW-DF2": 3.26}, {"member": "Cl", "note": "Bonds cut: 3 Al–Cl. It had 1 of its 1 ligand already.", "r²SCAN+rVV10": 2.59, "RPBE": 1.96, "rev-vdW-DF2": 2.16}, {"member": "Br", "note": "Bonds cut: 3 Al–Br. It had 1 of its 1 ligand already. Its own record lists a doubt.", "r²SCAN+rVV10": 2.57, "RPBE": 1.97, "rev-vdW-DF2": 2.17}], "agreement": {"margin": 0.03, "all methods": {"on_each_member's_sign": {"agree": 3, "disagree": 0}, "on_each_pair's_order": {"agree": 2, "disagree": 0, "too_close_to_tell": 1}}, "RPBE against r²SCAN+rVV10": {"on_each_member's_sign": {"agree": 3, "disagree": 0}, "on_each_pair's_order": {"agree": 2, "disagree": 0, "too_close_to_tell": 1}, "mean_difference": -0.94, "mean_absolute_difference_as_percent_of_the_mean_size": 30.4, "mean_absolute_difference_in_changes_between_members_as_percent_of_their_mean_size": 63.9}, "rev-vdW-DF2 against r²SCAN+rVV10": {"on_each_member's_sign": {"agree": 3, "disagree": 0}, "on_each_pair's_order": {"agree": 2, "disagree": 0, "too_close_to_tell": 1}, "mean_difference": -0.563, "mean_absolute_difference_as_percent_of_the_mean_size": 18.2, "mean_absolute_difference_in_changes_between_members_as_percent_of_their_mean_size": 29.7}}}, {"quantity": "the energy to take off AlX₃(g), in eV", "methods_and_checks": ["r²SCAN+rVV10. Each value is one local removal from the lowest structure that a search found, with ligands from within 5 Å. What stays behind was only relaxed, so a value is an upper bound, and can jump by several eV between members with the atom that was within reach and how well its hole heals. All the methods share those structures, so their agreement doesn't make such a jump a trend in etching. None has been checked against a measurement. RPBE and rev-vdW-DF2 are single points on the r²SCAN+rVV10 structures and lattice, and of those only rev-vdW-DF2 has dispersion. The cell keeps the untreated lattice, so a modified layer can be strained. Energies have no zero-point, thermal or spin–orbit terms, and none is a barrier."], "members": [{"member": "F", "note": "Bonds cut: 2 Al–Al and 6 Al–F. It had 3 of its 3 ligands already.", "r²SCAN+rVV10": 4.24, "RPBE": 2.19, "rev-vdW-DF2": 3.58}, {"member": "Cl", "note": "Bonds cut: 2 Al–Cl. It had 3 of its 3 ligands already. Its own record lists a doubt.", "r²SCAN+rVV10": 1.23, "RPBE": -0.17, "rev-vdW-DF2": 1.05}, {"member": "Br", "note": "Bonds cut: 2 Al–Br. It had 3 of its 3 ligands already. Its own record lists a doubt.", "r²SCAN+rVV10": 0.97, "RPBE": -0.21, "rev-vdW-DF2": 0.86}], "agreement": {"margin": 0.03, "all methods": {"on_each_member's_sign": {"agree": 1, "disagree": 2}, "on_each_pair's_order": {"agree": 3, "disagree": 0}}, "RPBE against r²SCAN+rVV10": {"on_each_member's_sign": {"agree": 1, "disagree": 2}, "on_each_pair's_order": {"agree": 3, "disagree": 0}, "mean_difference": -1.54, "mean_absolute_difference_as_percent_of_the_mean_size": 71.9, "mean_absolute_difference_in_changes_between_members_as_percent_of_their_mean_size": 26.6}, "rev-vdW-DF2 against r²SCAN+rVV10": {"on_each_member's_sign": {"agree": 3, "disagree": 0}, "on_each_pair's_order": {"agree": 3, "disagree": 0}, "mean_difference": -0.317, "mean_absolute_difference_as_percent_of_the_mean_size": 14.8, "mean_absolute_difference_in_changes_between_members_as_percent_of_their_mean_size": 16.8}}}]}